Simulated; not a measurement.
{"formula": "C24H18CuN8O2", "space_group": "P-1", "property": "electric field gradients and quadrupole couplings", "method": {"name": "r²SCAN+rVV10", "program": "dft", "known_error": "In our tests on 74 crystals, none a known magnet or with a U, 83 quadrupole couplings lay typically 10% from the measured ones, but small ones can be far off, and in four salts with nearly degenerate d orbitals Fe's Mössbauer splittings were mostly 1.6 to 3 times too large."}, "notes": ["The gradients are for atoms at rest. Vzz is the tensor's principal value of largest size. A coupling is the size of eQVzz/h, for the isotope's tabulated quadrupole moment Q (Stone, IAEA, INDC(NDS)-0833, 2021). A site's number counts its element's sites in the structure's order.", "The gradients are those of the magnetic state, whose order, uneven filling of the orbitals or slight distortion can give a site a gradient or an asymmetry that the structure's symmetry forbids. Where it makes a site's atoms differ, the largest is given. An NQR line leaves out the hyperfine field of that order, which would split it.", "Our tests had no ²H, and no ¹⁴N in a molecule. Where water or a CH₃, NH₃ or NH₄ group turns, a measured coupling is an average, and can be far smaller.", "The remaining notes are on the crystal's structure and ground state.", "r²SCAN makes azides too stable beside N₂. So an azide can seem stable though the real one would release energy by giving off N₂.", "Without a U, the gap in r²SCAN+rVV10 of a compound with moments on an open d shell can be several times too narrow.", "r²SCAN+rVV10 can choose the wrong magnetic order, or give one to a crystal that really has none."], "caution": "Some of these results are doubtful; see the notes after them.", "values": {"sites": {"Cu": {"Vzz_1e21_V_per_m2": -7.02, "asymmetry": 0.22, "Vzz_axis": "at 89° to its shortest bond (to N)", "isotope": "63Cu", "quadrupole_coupling_size_MHz": 37.3, "highest_NQR_line_MHz": 18.8}, "C1": {"Vzz_1e21_V_per_m2": 3.14, "asymmetry": 0.87}, "C2": {"Vzz_1e21_V_per_m2": 3.27, "asymmetry": 0.21}, "C3": {"Vzz_1e21_V_per_m2": 3.33, "asymmetry": 0.25}, "C4": {"Vzz_1e21_V_per_m2": 4.57, "asymmetry": 0.18}, "C5": {"Vzz_1e21_V_per_m2": 2.78, "asymmetry": 0.95}, "C6": {"Vzz_1e21_V_per_m2": 2.98, "asymmetry": 0.07}, "C7": {"Vzz_1e21_V_per_m2": 3.47, "asymmetry": 0.11}, "C8": {"Vzz_1e21_V_per_m2": 2.86, "asymmetry": 0.14}, "C9": {"Vzz_1e21_V_per_m2": 2.23, "asymmetry": 0.55}, "C10": {"Vzz_1e21_V_per_m2": 3.68, "asymmetry": 0.13}, "C11": {"Vzz_1e21_V_per_m2": 3.04, "asymmetry": 0.1}, "C12": {"Vzz_1e21_V_per_m2": 3.45, "asymmetry": 0.12}, "O": {"Vzz_1e21_V_per_m2": -18.0, "asymmetry": 0.26, "isotope": "17O", "quadrupole_coupling_size_MHz": 11.1, "highest_NQR_line_MHz": 3.29}, "N1": {"Vzz_1e21_V_per_m2": -6.14, "asymmetry": 0.21, "isotope": "14N", "quadrupole_coupling_size_MHz": 3.03, "highest_NQR_line_MHz": 2.43}, "N2": {"Vzz_1e21_V_per_m2": -2.79, "asymmetry": 0.12, "isotope": "14N", "quadrupole_coupling_size_MHz": 1.38, "highest_NQR_line_MHz": 1.08}, "N3": {"Vzz_1e21_V_per_m2": -1.01, "asymmetry": 0.38, "isotope": "14N", "quadrupole_coupling_size_MHz": 0.498, "highest_NQR_line_MHz": 0.421}, "N4": {"Vzz_1e21_V_per_m2": 6.02, "asymmetry": 0.5, "isotope": "14N", "quadrupole_coupling_size_MHz": 2.98, "highest_NQR_line_MHz": 2.61}, "H1": {"Vzz_1e21_V_per_m2": 2.81, "asymmetry": 0.04, "isotope": "2H", "quadrupole_coupling_size_MHz": 0.194, "highest_NQR_line_MHz": 0.147}, "H2": {"Vzz_1e21_V_per_m2": 2.8, "asymmetry": 0.07, "isotope": "2H", "quadrupole_coupling_size_MHz": 0.193, "highest_NQR_line_MHz": 0.149}, "H3": {"Vzz_1e21_V_per_m2": 2.92, "asymmetry": 0.06, "isotope": "2H", "quadrupole_coupling_size_MHz": 0.202, "highest_NQR_line_MHz": 0.154}, "H4": {"Vzz_1e21_V_per_m2": 2.78, "asymmetry": 0.05, "isotope": "2H", "quadrupole_coupling_size_MHz": 0.192, "highest_NQR_line_MHz": 0.146}, "H5": {"Vzz_1e21_V_per_m2": 2.86, "asymmetry": 0.03, "isotope": "2H", "quadrupole_coupling_size_MHz": 0.198, "highest_NQR_line_MHz": 0.15}, "H6": {"Vzz_1e21_V_per_m2": 2.78, "asymmetry": 0.08, "isotope": "2H", "quadrupole_coupling_size_MHz": 0.192, "highest_NQR_line_MHz": 0.148}, "H7": {"Vzz_1e21_V_per_m2": 2.85, "asymmetry": 0.06, "isotope": "2H", "quadrupole_coupling_size_MHz": 0.197, "highest_NQR_line_MHz": 0.151}, "H8": {"Vzz_1e21_V_per_m2": 2.81, "asymmetry": 0.05, "isotope": "2H", "quadrupole_coupling_size_MHz": 0.194, "highest_NQR_line_MHz": 0.148}, "H9": {"Vzz_1e21_V_per_m2": 2.92, "asymmetry": 0.05, "isotope": "2H", "quadrupole_coupling_size_MHz": 0.201, "highest_NQR_line_MHz": 0.154}}}, "structure": {"cell": {"a": 3.606, "b": 8.702, "c": 16.386, "alpha": 94.18, "beta": 96.21, "gamma": 100.92}, "sites": [["Cu", "1a", 0, 0, 0], ["C", "2i", 0.0444, 0.2838, 0.1095], ["C", "2i", 0.0831, 0.3769, 0.1834], ["C", "2i", 0.196, 0.3175, 0.2565], ["C", "2i", 0.2045, 0.4026, 0.3399], ["C", "2i", 0.2268, 0.0803, 0.176], ["C", "2i", 0.2703, 0.1657, 0.252], ["C", "2i", 0.2969, 0.11, 0.6067], ["C", "2i", 0.2876, 0.1841, 0.6843], ["C", "2i", 0.3834, 0.5708, 0.3568], ["C", "2i", 0.3761, 0.6461, 0.435], ["C", "2i", 0.463, 0.196, 0.5469], ["C", "2i", 0.4407, 0.3429, 0.7023], ["O", "2i", 0.0522, 0.3272, 0.3919], ["N", "2i", 0.1123, 0.1378, 0.1058], ["N", "2i", 0.3096, 0.3719, 0.9056], ["N", "2i", 0.3664, 0.2554, 0.9291], ["N", "2i", 0.4312, 0.1352, 0.9533], ["H", "2i", 0.0147, 0.4922, 0.1815], ["H", "2i", 0.0464, 0.6727, 0.9481], ["H", "2i", 0.1547, 0.1189, 0.7309], ["H", "2i", 0.1709, -0.0141, 0.5927], ["H", "2i", 0.2418, 0.5804, 0.4812], ["H", "2i", 0.284, 0.9624, 0.1693], ["H", "2i", 0.3618, 0.1156, 0.3075], ["H", "2i", 0.4211, 0.3977, 0.7627], ["H", "2i", 0.4677, 0.1404, 0.4858]], "relaxed_in": "r²SCAN+rVV10", "starting_structure": "a measured one from the Crystallography Open Database"}, "ground_state": {"method": "r²SCAN+rVV10", "program": "dft", "energy_above_hull_meV_per_atom": 300, "magnetic_order": "antiferromagnetic"}, "notes_on_the_results": {"notes": ["By Löwdin's projections, Cu's d orbitals hold 9.36 electrons, and dxy + dx²−y² − (dxz + dyz)/2 − dz² is −0.51, with z along the axis of Vzz. These counts move charge from anions to cations, so they compare only between sites with like neighbours, and to about 0.03 electron. A positive imbalance makes Vzz more positive, but uneven p orbitals, which aren't counted, often outweigh it.", "Where the asymmetry is near 1, Vzz's sign and axis say little.", "The remaining notes are on the crystal's structure and ground state.", "Its volume ends 8% smaller than in the measured structure from which it began. The calculation leaves out thermal and zero-point expansion."]}, "run_times": {"this_property": ["r²SCAN+rVV10 single point with electric field gradients (106 atoms, 48 k-points, spin-polarised): 3.4 min on 16 vCPUs (Intel Xeon).", "r²SCAN+rVV10 single point (106 atoms, 48 k-points, spin-polarised): 4.2 min on 16 vCPUs (Intel Xeon).", "Together these used 2.0 vCPU-hours."]}}